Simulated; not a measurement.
{"formula": "Cs2Ce2ScS6", "space_group": "C2/m", "property": "band gap", "method": {"name": "HSE06, without phonons or spin–orbit coupling", "program": "The DFT code, with its own PAW data", "known_error": "We have no test on such magnets, and in our tests on 44 magnetic insulators of 3d metals HSE06 missed the measured gap by 0.7 eV on average."}, "notes": ["The remaining notes are on the crystal's structure and ground state.", "r²SCAN leaves the 4f electron of trivalent Ce at the Fermi level, which can make an insulator a metal. A partly filled 4f shell has several states in r²SCAN, and a calculation can end in one that is up to 0.1 eV per atom above the lowest.", "r²SCAN+rVV10 can give a metal moments that are too large, or that the real one lacks, and can choose the wrong order."], "caution": "The crystal's structure or ground state is in some doubt; see the notes after the results.", "structure": {"cell": {"a": 6.984, "b": 12.01, "c": 8.465, "beta": 106.11}, "sites": [["Cs", "4g", 0, 0.1684, 0], ["Ce", "4h", 0, 0.3336, 0.5], ["Sc", "2c", 0, 0, 0.5], ["S", "4i", 0.2547, 0, 0.324], ["S", "8j", 0.2186, 0.1588, 0.6771]], "relaxed_in": "r²SCAN+rVV10", "starting_structure": "a calculated one from the Alexandria database"}, "values": {"band_gap_eV": 1.46, "gap_type": null, "least_direct_gap_eV": null, "sizes_of_the_largest_moments_within_atomic_spheres_μB": {"Ce": 0.99}}, "ground_state": {"method": "r²SCAN+rVV10", "program": "dft", "energy_above_hull_meV_per_atom": 24, "band_gap_eV": 0.0, "magnetic_order": "ferromagnetic", "kind_of_order_is_decided_in_this_method": false}, "notes_on_the_results": {"notes": ["By itself the majority spin has a gap of 1.46 eV, and the minority spin one of 2.40.", "The band edges were sought over the whole zone, but the least direct gap wasn't.", "HSE06's state is the lowest that the DFT code found in a search among other orbitals, spin states and valences, in the ground state's cell and magnetic order.", "It lies 29 meV per atom below the state that HSE06 reaches without a search, which has a gap of 0.21 eV.", "Atoms of Ce whose moments are alike in size in r²SCAN+rVV10, at about 0.56 μB, have from 0.00 to 0.99 μB in it.", "Its electrons have less symmetry than the structure, which wasn't relaxed in that state.", "A distortion would probably widen the gap.", "The search can miss a lower state, and doesn't try orders of the charges or orbitals that need a larger cell.", "The gap is from a k-mesh of 48 points, and changes by under 1% on one of 144.", "The structure was relaxed as a metal's, since r²SCAN+rVV10 leaves it no gap.", "The remaining notes are on the crystal's structure and ground state.", "The magnetic order is undecided, since the lowest states are too close to rank with confidence.", "The ground state's Fermi level lies less than 0.1 eV above a gap of about 1.3 eV, with 1 electron between them for every 11 atoms, and less than 0.1 eV below a gap of about 0.6 eV, with 1 hole between them for every 11 atoms."]}, "run_times": {"this_property": ["HSE06 single point (11 atoms, 48 k-points, spin-polarised): 75 s on 16 vCPUs (Intel Xeon).", "HSE06 search for a lower state of the electrons (11 atoms, 48 k-points, spin-polarised): 6.4 min on 16 vCPUs (Intel Xeon).", "HSE06 single point with a search for the band edges (11 atoms, 48 k-points, spin-polarised): 38 s on 16 vCPUs (Intel Xeon).", "HSE06 single point with a search for the band edges, on a denser k-mesh (11 atoms, 144 k-points, spin-polarised): 1.9 min on 16 vCPUs (Intel Xeon).", "HSE06 single point, repeated for the band edges of the state without a search (11 atoms, 48 k-points, spin-polarised): 72 s on 16 vCPUs (Intel Xeon).", "HSE06 single point for the band edges of the state without a search (11 atoms, 48 k-points, spin-polarised): 38 s on 16 vCPUs (Intel Xeon).", "Together these used 3.2 vCPU-hours."]}}